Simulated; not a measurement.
{"step": "BH2Br* → BH2* + Br*", "face": "W(110)", "about": "Part of a network of reactions for the thermal atomic layer deposition of W on itself. The slab was cut from the crystal at rev-vdW-DF2's lattice (a = 3.172 Å), and is 6.7 Å thick, with its lowest 50% of atoms held. In rev-vdW-DF2's tests of this slab with Cl, CO and an adatom, a finer k-mesh than the energies' moved an energy of adsorption by up to 0.04 eV (2.1%), a wider cell (where the site was the same) by 0.010 eV (0.5%), and more held layers by 0.02 eV (0.8%), where the percentages are of those energies' mean size.", "method": "Plane-wave PAW DFT in our DFT code. rev-vdW-DF2 made the structures and vibrations, from starts that learned potentials proposed, and r²SCAN+rVV10, optB88-vdW and RPBE are single points on those structures. optB88-vdW is close kin to rev-vdW-DF2, so their agreement shows little, and RPBE has no dispersion, so it binds large fragments too weakly. A star marks what is adsorbed. Each fragment is alone in its cell on a clean face, where a film that grows is crowded and rough. Energies are electronic, with no zero-point energy unless they say so. The slab is W64, with its lowest 32 atoms held, in a cell of 1.14 nm² by 22.5 Å, with a dipole correction. Its k-mesh is 3×3 for structures and 3×3 for energies, which are extrapolated from a Gaussian smearing of 0.2 eV. Each energy had a search for lower electronic states. rev-vdW-DF2's also tested for a magnet, and the other methods have spin only where it found one. Wavenumbers are with the slab held still, so by the reduced mass the stretch of a bond to one of its atoms is too low, by up to about half where that atom is much the lighter. Reactants and products are each at their lowest found, and apart, from runs that aren't among those timed here. Free molecules and solids were relaxed in rev-vdW-DF2 too, in cells and meshes of their own, and each method has one cutoff for them and the slab. Atoms count as bonded within 1.22 times the sum of their covalent radii plus 0.1 Å, and hollows of different stacking aren't told apart.", "search": "The learned potential PET-MAD began 18 scans and 40 guesses with the bonds half made, and refined the lowest, which it also tried at 24 other places. Another learned potential climbed from 32 copies of the lowest tops. DFT tried 3 of the lowest paths, and a lower one may exist. Moves between sites and conformers are taken to be faster than the step. One calculator jumped between all these structures, which is the likely cause of any warning on its trajectory's energy.", "known_errors": ["Against 15 barriers of small molecules on Ru, Rh, Ir and NiAl, derived from measurements (three are those of functionals that match molecular beams, one of them RPBE), the mean absolute error was 0.41 eV (46% of the mean size) in rev-vdW-DF2, 0.50 (55%) in r²SCAN+rVV10, 0.35 (39%) in optB88-vdW and 0.16 (18%) in RPBE. On average rev-vdW-DF2 put the 7 from the gas 0.56 eV (77%) too low, the 5 splittings on the surface 0.29 eV (31%) too low and the 3 recombinations 0.28 eV (22%) too high. In rev-vdW-DF2, 29 differences between them of over 0.2 eV (0.87 on average) were 58% off, and 86% had the right sign. So rev-vdW-DF2 missed our pass mark (0.2 eV and 25%, with differences under 50% off and 85% right in sign). RPBE met it. Trends between faces are barely tested. No measured case had a halogen, a precursor or a large ligand, or was on Mo or a silicide.", "A random 162 steps were searched again on PET-MAD alone, about three times as hard and from another seed. In rev-vdW-DF2 its top was over 0.1 eV lower (about 14% of a typical barrier) in 24, and that much higher in 11. Only 10 of the lower ones were converged saddles that lead to the products, and those were at most 0.5 eV lower.", "As a test of the program alone, VASP made r²SCAN+rVV10 single points on the same structures for 1099 steps of smaller fragments without spin. Its barriers differed from our DFT code's by a mean 0.004 eV (0.6% of their mean size), and by at most 0.03."], "outcome": "The top is a saddle that was converged on DFT's forces, with a negative curvature along its mode. DFT relaxations from its two sides gave the structures before and after it. Those could stop at 0.05 eV/Å, so either may be a shelf and no true minimum.", "top_above_the_reactants_eV": {"rev-vdW-DF2": 0.05, "r²SCAN+rVV10": 0.05, "optB88-vdW": 0.04, "RPBE": 0.06, "range": "0.02 eV, of values near zero (0.01 eV without RPBE)"}, "top_above_the_free_molecule_eV": {"rev-vdW-DF2": -3.03, "r²SCAN+rVV10": -3.38, "optB88-vdW": -2.87, "RPBE": -2.25, "range": "1.13 eV, 39% of their mean size (0.51 eV without RPBE)", "signs": "agree"}, "reaction_energy_eV": {"rev-vdW-DF2": -0.94, "r²SCAN+rVV10": -1.12, "optB88-vdW": -0.91, "RPBE": -0.87, "range": "0.25 eV, 26% of their mean size (0.21 eV without RPBE)", "signs": "agree"}, "rates": {"about": "By transition-state theory, at kT/h over the highest in free energy of the top and the two sides, with no tunnelling, diffusion or count of equivalent paths. Where two fragments meet, a constant is per site, and is to be multiplied by both coverages. The adsorbate's atoms vibrate harmonically on a rigid slab, with imaginary modes and those under 50 cm⁻¹ raised to that, which understates the entropy of what is loosely bound.", "°C": [200, 300, 400], "forward": {"rev-vdW-DF2_zero_point_change_to_the_top_eV": -0.04, "rev-vdW-DF2_prefactor_over_the_top_at_300_°C_per_s": "4.8e+12", "log10_rate_constant_per_s": {"rev-vdW-DF2": [12.5, 12.6, 12.7], "r²SCAN+rVV10": [12.5, 12.6, 12.6], "optB88-vdW": [12.6, 12.7, 12.7], "RPBE": [12.4, 12.5, 12.6], "range": [0.2, 0.2, 0.1], "range_without_RPBE": [0.1, 0.1, 0.1]}}, "backward": {"rev-vdW-DF2_zero_point_change_to_the_top_eV": 0.01, "rev-vdW-DF2_prefactor_over_the_top_at_300_°C_per_s": "2.8e+12", "log10_rate_constant_per_s": {"rev-vdW-DF2": [1.8, 3.6, 4.9], "r²SCAN+rVV10": [-0.1, 2.1, 3.6], "optB88-vdW": [2.2, 4.0, 5.2], "RPBE": [2.4, 4.1, 5.4], "range": [2.5, 2.0, 1.8], "range_without_RPBE": [2.3, 1.9, 1.6]}}, "from_the_gas": {"about": "Of an ideal gas that is trapped at every collision, and then either leaves or takes this step, on 15 sites a nm².", "collisions_per_site_and_s_at_10_Pa": [8400.0, 7600.0, 7000.0], "log10_chance_per_collision": {"rev-vdW-DF2": [0.0, 0.0, 0.0], "r²SCAN+rVV10": [0.0, 0.0, 0.0], "optB88-vdW": [0.0, 0.0, 0.0], "RPBE": [0.0, 0.0, 0.0], "range": [0.0, 0.0, 0.0], "range_without_RPBE": [0.0, 0.0, 0.0]}}}, "in_rev-vdW-DF2": {"apart": {"BH2Br*": "B to 3 W; H to 1 W (×2); Br to 1 W", "BH2*": "B to 4 W; H to 1 W (×2)", "Br*": "Br to 3 W"}, "along_the_path": {"before": {"eV_against_the_top_on_the_structures_mesh": -0.02, "parting_B1–Br4_Å": 2.13, "bonded": "B to 3 W; H to 1 W (×2); Br to 1 W"}, "top": {"eV_against_the_top_on_the_structures_mesh": 0.0, "parting_B1–Br4_Å": 2.33, "bonded": "B to 3 W; H to 1 W (×2); Br to 1 W"}, "after": {"eV_against_the_top_on_the_structures_mesh": -0.99, "parting_B1–Br4_Å": 3.86, "bonded": "B to 4 W; H to 1 W (×2); Br to 3 W"}}, "at_the_top": {"bonds_to_the_slab_Å": {"B1–W(s)": [2.28, 2.28, 2.36], "H2–W(s)": [2.05], "H3–W(s)": [2.05], "Br4–W(s)": [2.64]}, "own_bonds_Å": {"B1–H2": 1.27, "B1–H3": 1.27, "B1–Br4": 2.33}, "bader_charge_e": -0.9, "bader_charges_e": {"B1": 0.57, "H2": -0.53, "H3": -0.53, "Br4": -0.41}, "work_function_eV": {"clean": 5.02, "with_it": 4.94}, "d_band_centre_of_the_bonded_atoms_when_clean_eV": 0.0, "largest_move_of_a_slab_atom_Å": 0.05, "wavenumbers_cm-1": "122i 52 149 167 409 464 608 720 852 1086 2033 2107", "structure_Å": "B1 0.00 0.00 1.59; H2 0.23 1.17 2.03; H3 -1.02 -0.61 2.03; Br4 1.69 -1.20 2.67; W(s) 0.51 1.59 0.05; W(s) 1.45 -1.03 0.04; W(s) -1.33 -1.01 0.05"}}, "notes": ["No barrier was sought between the gas and its adsorbed state."], "run_times": ["a search for a fragment's poses with the learned potential PET-MAD (68 atoms): 130 s on 16 vCPUs (Intel Xeon).", "a search for a step's saddles with the learned potential PET-MAD (68 atoms): 659 s on 16 vCPUs (Intel Xeon).", "rev-vdW-DF2 search for a saddle and its ends in our DFT code, with the learned potential PET-MAD choosing the steps (68 atoms): 2,061 s on 16 vCPUs (Intel Xeon).", "rev-vdW-DF2 relaxation of a slab in our DFT code (64 atoms): 78 s on 16 vCPUs (Intel Xeon).", "rev-vdW-DF2 single point on a slab in our DFT code, with a search for lower electronic states, 3 runs (64 to 68 atoms): 35 to 424 s each on 16 vCPUs (AMD EPYC).", "r²SCAN+rVV10 single point on a slab in our DFT code, with a search for lower electronic states, 2 runs (64 to 68 atoms): 138 to 196 s each on 16 vCPUs (AMD EPYC, Intel Xeon).", "optB88-vdW single point on a slab in our DFT code, with a search for lower electronic states, 2 runs (64 to 68 atoms): 63 to 75 s each on 16 vCPUs (AMD EPYC, Intel Xeon).", "RPBE single point on a slab in our DFT code, with a search for lower electronic states, 2 runs (64 to 68 atoms): 36 to 86 s each on 16 vCPUs (AMD EPYC, Intel Xeon).", "searches for saddles and their ends with a learned potential, and not DFT (68 atoms): 15 s on one shared H100.", "rev-vdW-DF2 force constants of an adsorbate by finite differences in our DFT code (68 atoms): 717 s on 16 vCPUs (AMD EPYC)."]}